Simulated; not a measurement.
{"formula": "C14H20N2S2", "space_group": "P2_1/c", "property": "electric field gradients and quadrupole couplings", "method": {"name": "r²SCAN+rVV10", "program": "dft", "known_error": "In our tests on 74 crystals, 83 quadrupole couplings of various elements lay typically 10% from the measured ones, and within 25% four times in five, though small ones can be far off."}, "notes": ["The gradients are for atoms at rest. Vzz is the tensor's principal value of largest size. A coupling is the size of eQVzz/h, for the isotope's tabulated quadrupole moment Q (Stone, IAEA, INDC(NDS)-0833, 2021). A site's number counts its element's sites in the structure's order.", "Our tests had no ²H, and no ¹⁴N in a molecule. Where water or a CH₃, NH₃ or NH₄ group turns, a measured coupling is an average, and can be far smaller.", "The remaining notes are on the crystal's structure and ground state.", "In a crystal of molecules, the gap in r²SCAN+rVV10 was typically 35 to 45% narrower than by G₀W₀ in our tests."], "caution": "The crystal's structure or ground state is in some doubt; see the notes after the results.", "values": {"sites": {"C1": {"Vzz_1e21_V_per_m2": -1.81, "asymmetry": 0.19}, "C2": {"Vzz_1e21_V_per_m2": -2.22, "asymmetry": 0.37}, "C3": {"Vzz_1e21_V_per_m2": -2.09, "asymmetry": 0.75}, "C4": {"Vzz_1e21_V_per_m2": 0.63, "asymmetry": 0.5}, "C5": {"Vzz_1e21_V_per_m2": 0.71, "asymmetry": 0.8}, "C6": {"Vzz_1e21_V_per_m2": 0.41, "asymmetry": 0.31}, "C7": {"Vzz_1e21_V_per_m2": -0.62, "asymmetry": 0.58}, "H1": {"Vzz_1e21_V_per_m2": 2.83, "asymmetry": 0.09, "isotope": "2H", "quadrupole_coupling_size_MHz": 0.195, "highest_NQR_line_MHz": 0.151}, "H2": {"Vzz_1e21_V_per_m2": 2.73, "asymmetry": 0.02, "isotope": "2H", "quadrupole_coupling_size_MHz": 0.188, "highest_NQR_line_MHz": 0.142}, "H3": {"Vzz_1e21_V_per_m2": 2.74, "asymmetry": 0.04, "isotope": "2H", "quadrupole_coupling_size_MHz": 0.189, "highest_NQR_line_MHz": 0.144}, "H4": {"Vzz_1e21_V_per_m2": 2.8, "asymmetry": 0.02, "isotope": "2H", "quadrupole_coupling_size_MHz": 0.193, "highest_NQR_line_MHz": 0.146}, "H5": {"Vzz_1e21_V_per_m2": 2.75, "asymmetry": 0.01, "isotope": "2H", "quadrupole_coupling_size_MHz": 0.19, "highest_NQR_line_MHz": 0.143}, "H6": {"Vzz_1e21_V_per_m2": 2.76, "asymmetry": 0.03, "isotope": "2H", "quadrupole_coupling_size_MHz": 0.191, "highest_NQR_line_MHz": 0.144}, "H7": {"Vzz_1e21_V_per_m2": 2.71, "asymmetry": 0.03, "isotope": "2H", "quadrupole_coupling_size_MHz": 0.187, "highest_NQR_line_MHz": 0.142}, "H8": {"Vzz_1e21_V_per_m2": 2.81, "asymmetry": 0.03, "isotope": "2H", "quadrupole_coupling_size_MHz": 0.194, "highest_NQR_line_MHz": 0.147}, "H9": {"Vzz_1e21_V_per_m2": 2.71, "asymmetry": 0.03, "isotope": "2H", "quadrupole_coupling_size_MHz": 0.188, "highest_NQR_line_MHz": 0.142}, "H10": {"Vzz_1e21_V_per_m2": 2.82, "asymmetry": 0.02, "isotope": "2H", "quadrupole_coupling_size_MHz": 0.195, "highest_NQR_line_MHz": 0.148}, "N": {"Vzz_1e21_V_per_m2": -8.01, "asymmetry": 0.04, "Vzz_axis": "at 57° to its shortest bond (to C)", "isotope": "14N", "quadrupole_coupling_size_MHz": 3.96, "highest_NQR_line_MHz": 3.0}, "S": {"Vzz_1e21_V_per_m2": 15.3, "asymmetry": 0.44, "isotope": "33S", "quadrupole_coupling_size_MHz": 25.7, "highest_NQR_line_MHz": 13.2}}}, "structure": {"cell": {"a": 7.577, "b": 9.734, "c": 10.171, "beta": 114.24}, "sites": [["C", "4e", 0.0077, 0.0521, 0.0523], ["C", "4e", 0.0292, 0.7509, 0.3189], ["C", "4e", 0.1237, 0.1667, 0.2586], ["C", "4e", 0.2655, 0.0743, 0.5125], ["C", "4e", 0.2662, 0.1892, 0.4104], ["C", "4e", 0.3843, 0.5037, 0.2714], ["C", "4e", 0.4059, 0.1008, 0.6679], ["H", "4e", 0.0738, 0.6555, 0.7838], ["H", "4e", 0.1187, 0.0631, 0.5067], ["H", "4e", 0.2357, 0.2124, 0.9488], ["H", "4e", 0.2388, 0.4995, 0.2694], ["H", "4e", 0.3018, 0.5231, 0.9754], ["H", "4e", 0.3804, 0.2043, 0.6981], ["H", "4e", 0.4117, 0.1978, 0.4122], ["H", "4e", 0.4067, 0.6083, 0.2423], ["H", "4e", 0.4451, 0.5992, 0.8233], ["H", "4e", 0.4887, 0.0142, 0.8821], ["N", "4e", 0.1418, 0.0542, 0.1845], ["S", "4e", 0.1527, 0.6891, 0.4898]], "relaxed_in": "r²SCAN+rVV10", "starting_structure": "a measured one from the Crystallography Open Database"}, "ground_state": {"method": "r²SCAN+rVV10", "program": "dft", "energy_above_hull_meV_per_atom": 125, "magnetic_order": "none"}, "notes_on_the_results": {"notes": ["Among the atoms of N, Vzz lies along 2 different directions.", "By Löwdin's projections, N's p orbital along the axis of Vzz holds 1.57 electrons, and the two across it 1.17 each on average. These counts move charge from anions to cations, so they compare only between sites with like neighbours, and to about 0.03 electron. In our tests such counts followed large changes of a gradient, but not always those of about 10%.", "The remaining notes are on the crystal's structure and ground state.", "Its volume ends 9% smaller and its cell's a ends 6% shorter than in the measured structure from which it began. The calculation leaves out thermal and zero-point expansion."]}, "run_times": {"this_property": ["r²SCAN+rVV10 single point with electric field gradients (76 atoms, 60 k-points): 28 s on 16 vCPUs (Intel Xeon).", "r²SCAN+rVV10 single point (76 atoms, 60 k-points): 49 s on 16 vCPUs (Intel Xeon).", "Together these used 21 vCPU-minutes."]}}